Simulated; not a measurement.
{"formula": "Hf2Ni3", "space_group": "I4/mmm", "property": "plasma frequency and Fermi velocity", "method": {"name": "r²SCAN", "program": "The DFT code and BoltzTraP2 26.3.1", "known_error": "In our tests on 28 metals, its plasma frequencies missed the measured ones by 13% in the median and were mostly too high, most of all in the magnets Fe and FeSn, at 1.7 and 2.6 times the measured."}, "notes": ["BoltzTraP2 interpolated the bands from 4494 irreducible k-points. The sums over the Fermi surface are at 300 K, without spin–orbit coupling. The plasma frequency is Drude's, unscreened. All electrons are taken to have one mean free path λ, which isn't calculated. Correlations that make electrons heavier are left out.", "These are the figures of the magnetic order that is given, and can change much with that order."], "caution": "The crystal's structure or ground state is in some doubt; see the notes after the results.", "structure": {"cell": {"a": 3.241, "c": 13.958}, "sites": [["Hf", "4e", 0, 0, 0.3888], ["Ni", "2a", 0, 0, 0], ["Ni", "4e", 0, 0, 0.2009]], "relaxed_in": "r²SCAN", "starting_structure": "a calculated one from the Open Quantum Materials Database"}, "values": {"plasma_frequency_eV": 3.7, "rms_fermi_velocity_1e5_m_per_s": 3.97, "resistivity_times_mean_free_path_1e-16_ohm_m2": 15.2, "lowest_plasma_frequency_eV": 2.94, "highest_plasma_frequency_eV": 4.03, "resistivity_times_mean_free_path_along_best_axis_1e-16_ohm_m2": 12.7, "resistivity_times_mean_free_path_along_worst_axis_1e-16_ohm_m2": 24.5}, "ground_state": {"method": "r²SCAN", "program": "dft", "energy_above_hull_meV_per_atom": 76, "magnetic_order": "antiferromagnetic", "kind_of_order_is_decided_in_this_method": false}, "notes_on_the_results": {"notes": ["The plasma frequency is 4.03 eV in the ab plane and 2.94 along c, with a root mean square of 3.70. On their own k-mesh, these sums have 0.49 states per eV and atom at the Fermi level.", "The resistivity times λ is 12.7 × 10⁻¹⁶ Ω m² in the ab plane and 24.5 along c, with a harmonic mean of 15.2.", "The remaining notes are on the crystal's structure and ground state.", "The crystal's relaxation began in space group Cmcm with 10 atoms in the primitive cell, and ended within 0.03 Å of the higher symmetry of space group I4/mmm.", "The magnetic order is undecided, since the lowest states are too close to rank with confidence. Only some starts reach its moments, and DFT often gives such a metal moments that the real one lacks, so this one's may not be real."]}, "run_times": {"this_property": ["r²SCAN single point with band energies, 21 runs (10 atoms, 648 k-points, spin-polarised): from 29 s (bands at 500 k-points) to 90 s (bands at 499 k-points) on 16 vCPUs, summing to 18 min.", "BoltzTraP2, band interpolation and Boltzmann transport, 4 runs (10 atoms, 12 bands): from 4 s (99 irreducible k-points) to 18 s (1,620 irreducible k-points) on 4 vCPUs (AMD EPYC), summing to 32 s.", "BoltzTraP2, band interpolation and Boltzmann transport (10 atoms, 12 bands, 4,494 irreducible k-points): 67 s on 32 vCPUs (AMD EPYC).", "Together these used 5.5 vCPU-hours."]}}